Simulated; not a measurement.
{"formula": "Y2O3", "space_group": "Ia-3", "property": "the gap's shift by zero-point motion and by warming, and its slope", "method": {"name": "the gap with temperature, starting from the crystal as relaxed in r²SCAN", "program": "ABINIT 10.8.3; the learned potential PET-OMAD; our DFT code; the learned potential PET-MAD", "settings": {"functional": "PBEsol"}, "run_in": "PBEsol", "by_quantity": ["band gap: r²SCAN's gap plus its shift to 300 K, by PBEsol's harmonic phonons, and in part a learned potential's expansion of a structure that it relaxed and DFT didn't", "slope of the gap with temperature, zero-point shift of the gap: PBEsol's harmonic phonons, and in part a learned potential's expansion of a structure that it relaxed and DFT didn't"], "in_general": "Second-order perturbation theory (Allen, Heine and Cardona, non-adiabatic) shifts the ground state's band edges by PBEsol's or r²SCAN's harmonic phonons, corrected for long polar waves. Thermal expansion comes from a learned potential, which relaxes the crystal itself, and its effect from the ground state's method. Anharmonicity, spin–orbit coupling and excitons are omitted. PBE's zero-point shifts mostly lie within 25% of measured ones (Miglio and others, 2020), and slopes are usually too gentle. A run that names no functional takes r²SCAN where the tool allows that for the crystal, and otherwise PBEsol. In our tests on 15 crystals, r²SCAN's zero-point shifts were 40% over measured ones at the median. PBEsol's shifts are ABINIT's or Quantum ESPRESSO 7.5's, with our own pseudopotentials. r²SCAN's are VASP's, from displaced supercells. Our scripts join the sums and work out α, the expansion, supercells' force constants and, outside ABINIT, the longest waves."}, "caution": "Some of these results are doubtful; see the notes after them.", "structure": {"cell": {"a": 10.61}, "sites": [["Y", "8a", 0, 0, 0], ["Y", "24d", 0.2825, 0, 0.25], ["O", "48e", 0.0983, 0.1408, 0.6299]], "relaxed_in": "r²SCAN", "starting_structure": "a measured one from the Crystallography Open Database"}, "values": {"zero-point_shift_of_the_gap_in_meV": -488, "shift_of_the_gap_at_300_K_from_the_static_crystal's_in_meV": -610, "change_of_the_gap_with_temperature_near_300_K_in_meV/K": -0.78, "change_of_the_gap_with_temperature_near_300_K_at_a_fixed_lattice_in_meV/K": -0.697, "zero-point_shift_of_the_gap_at_a_fixed_lattice_in_meV": -462, "shift_of_the_gap_at_300_K_at_a_fixed_lattice_in_meV": -572, "band_gap_at_300_K_in_eV": 4.06, "Fröhlich_coupling_α_of_the_more_strongly_coupled_carrier": 5.5, "electronic_permittivity_in_PBEsol": 4.1, "static_permittivity_in_PBEsol": 13.8, "mean_energy_of_the_polar_phonons_in_PBEsol_in_meV": 71}, "notes_on_the_results": {"notes": ["The gap with temperature, by the non-adiabatic theory of Allen, Heine and Cardona in ABINIT, with PBEsol's electrons and harmonic phonons in the ground state's own cell. Between the ground state's band edges PBEsol has a gap of 4.05 eV.", "At a fixed lattice, zero-point motion moves the valence edge (at a point near k = (0.53, 0, 0)) by +286 meV and the conduction edge (at Γ) by −176, and so the gap by −462. At 300 K these are +340, −232 and −572 meV.", "For comparison, the long-range field of polar phonons alone would bind a hole by 390 meV (α = 5.5, with ⟨√m⟩² = 5.2 electron masses), and an electron by 124 meV (α = 1.8, with ⟨√m⟩² = 0.53 electron masses). That is Fröhlich's αħω, with ε∞ = 4.1, ε₀ = 13.8 and a mean polar phonon of 71 meV.", "The phonons' mean energy is 39 meV. The atoms' root mean square displacements along one axis at 0 and 300 K are, in pm: O 5.5 and 7.6; Y 3.4 and 6.3.", "The thermal expansion is by the quasi-harmonic approximation to first order, in the learned potential PET-OMAD, on a structure that the potential relaxed and DFT didn't. Put on the ground state's own cell, it changes the volume by +0.64% at 0 K and +0.97% at 300 K. In r²SCAN that moves the gap by −25 and −38 meV, with a slope of −0.082 meV/K near 300 K. A second learned potential, PET-MAD, gives its own expansion, likewise of a structure that it relaxed, by which the gap in r²SCAN moves by −25 and −37 meV, with a slope of −0.079 meV/K. Such potentials' expansions are typically 10 to 20% off measurement.", "In all, the gap lies −488 meV from the static crystal's at 0 K, and −610 meV at 300 K. Near 300 K it changes by −0.780 meV/K: −0.697 by vibrations and −0.082 by expansion. With r²SCAN's static gap of 4.67 eV, that leaves 4.06 eV at 300 K.", "The phonons were calculated on one mesh, 2×2×2, and interpolated to 8×8×8, with ABINIT's correction for longer polar waves. Halving the finer mesh moves the shifts at 0 and 300 K by 21 and 20 meV, and the slope by 0.00 meV/K. A hole couples so strongly that it may well trap itself, which this theory leaves out. The sum's broadening, of 20 meV, makes the polar phonons' part of the slope a tenth or two too steep."], "on_the_method": {"caveats": ["A hole couples so strongly that it may well trap itself, which this theory leaves out.", "A second learned potential, PET-MAD, gives its own expansion, likewise of a structure that it relaxed, by which the gap in r²SCAN moves by −25 and −37 meV, with a slope of −0.079 meV/K. Such potentials' expansions are typically 10 to 20% off measurement."]}}, "run_times": {"this_calculation": ["The learned potential PET-OMAD, relaxation, and quasi-harmonic phonons in supercells (40-atom unit cell): 2.4 min on 16 vCPUs (AMD EPYC).", "Our DFT code, r²SCAN single point, 7 runs (40 atoms, 4×4×4 k-mesh): 5 to 13 s each on 16 vCPUs, summing to 56 s.", "Our DFT code, r²SCAN single point with band energies, 7 runs (40 atoms, 3×3×3 k-mesh, bands at 8 k-points): 6 to 16 s each on 16 vCPUs, summing to 66 s.", "Our DFT code, r²SCAN single point with band energies (40 atoms, 3×3×3 k-mesh, bands at 1 k-point): 10 s on 4 vCPUs (AMD EPYC).", "The learned potential PET-MAD, relaxation, and quasi-harmonic phonons in supercells (40-atom unit cell): 3.3 min on 16 vCPUs (AMD EPYC)."]}}